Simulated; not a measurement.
{"formula": "TlAl(SO4)2", "space_group": "P-3m1", "property": "phonon spectrum", "method": {"name": "harmonic phonons by finite displacements in r²SCAN", "program": "Our DFT code for the forces and phonopy 4.13 for the interpolation, with our own scripts for the force constants and sums", "known_error": "In our tests of r²SCAN, 11 of 136 crystals with a measured structure had an imaginary mode, and in 7 crystals whose lowest mode was at 20i to 73i cm⁻¹, VASP's lay within 9 cm⁻¹ of it."}, "notes": ["The force constants are from frozen waves at 8 distinct wavevectors, on a superlattice that is at least 16 Å across.", "The LO–TO splitting is from Born charges and ε∞ found by perturbation theory in our DFT code with r²SCAN.", "The zone's boundary is listed only where a wave doubles the cell.", "The dispersion's lines are in the reciprocal axes of the conventional cell, and run from Γ up to the wave that doubles the primitive cell. A point with * is interpolated, which is least sure for the lowest branches, and can make a real mode imaginary. At ζ = 0 the longitudinal modes have their shift for that direction.", "A negative frequency is an imaginary one.", "The vibrations are calculated without spin–orbit coupling, which can shift them with such heavy atoms.", "The remaining notes are on the crystal's structure and ground state.", "The gap in r²SCAN is typically 20 to 30% too narrow, by our tests.", "With spin–orbit coupling a gap in r²SCAN is usually too narrow, so it needn't be nearer the real one than the gap without."], "caution": "Some of these results are doubtful; see the notes after them.", "structure": {"cell": {"a": 4.992, "c": 8.017}, "sites": [["Tl", "1a", 0, 0, 0], ["Al", "1b", 0, 0, 0.5], ["S", "2d", "1/3", "2/3", 0.2977], ["O", "2d", "1/3", "2/3", 0.1168], ["O", "6i", 0.1727, 0.8273, 0.3596]], "relaxed_in": "r²SCAN", "starting_structure": "a calculated one from the Materials Cloud three-dimensional crystals database, as copied in the data set Massive Atomic Diversity"}, "values": {"has_imaginary_modes": true, "most_imaginary_frequency_cm-1": -140, "most_imaginary_at": "Γ", "highest_frequency_cm-1": 1307, "optical_frequencies_at_gamma_cm-1": [-140, -99, -99, 41, 41, 64, 114, 171, 171, 182, 182, 257, 351, 351, 416, 416, 456, 456, 468, 570, 596, 626, 626, 662, 662, 1101, 1101, 1116, 1119, 1150, 1150, 1201, 1298], "frequencies_at_zone_boundary_cm-1": {"A": [-140, -102, -102, 29, 29, 45, 45, 57, 61, 114, 169, 169, 178, 178, 257, 353, 353, 418, 418, 454, 454, 525, 592, 595, 626, 626, 663, 663, 1101, 1101, 1118, 1118, 1150, 1150, 1291, 1300], "L": [-115, 32, 40, 41, 50, 64, 140, 150, 150, 174, 202, 210, 240, 247, 265, 351, 368, 394, 414, 433, 438, 467, 566, 585, 622, 646, 662, 675, 1093, 1102, 1108, 1154, 1174, 1196, 1217, 1298], "M": [-115, -19, 30, 40, 47, 64, 140, 154, 160, 173, 200, 216, 235, 247, 268, 350, 366, 396, 414, 432, 443, 459, 568, 585, 624, 652, 660, 669, 1093, 1103, 1108, 1154, 1169, 1203, 1213, 1307]}, "dispersion_cm-1": {"(ζ, 0, 0)": {"ζ = 0": [-140, -99, -99, 0, 0, 0, 41, 56, 64, 114, 171, 172, 182, 182, 257, 351, 413, 416, 456, 456, 468, 469, 570, 596, 626, 626, 662, 663, 1101, 1101, 1116, 1119, 1150, 1201, 1260, 1298], "ζ = 1/4*": [-118, -33, 6, 32, 40, 44, 86, 90, 150, 153, 188, 194, 200, 208, 242, 354, 407, 409, 421, 446, 446, 464, 568, 591, 623, 649, 659, 662, 1102, 1103, 1114, 1138, 1152, 1202, 1235, 1304], "ζ = 1/2": [-115, -19, 30, 40, 47, 64, 140, 154, 160, 173, 200, 216, 235, 247, 268, 350, 366, 396, 414, 432, 443, 459, 568, 585, 624, 652, 660, 669, 1093, 1103, 1108, 1154, 1169, 1203, 1213, 1307]}, "(ζ, ζ, 0)": {"ζ = 0": [-140, -99, -99, 0, 0, 0, 41, 56, 64, 114, 171, 172, 182, 182, 257, 351, 413, 416, 456, 456, 468, 469, 570, 596, 626, 626, 662, 663, 1101, 1101, 1116, 1119, 1150, 1201, 1260, 1298], "ζ = 1/3": [-34, 41, 41, 41, 67, 67, 164, 164, 178, 206, 206, 212, 225, 225, 236, 367, 392, 392, 405, 427, 427, 447, 569, 569, 648, 654, 654, 663, 1099, 1099, 1134, 1134, 1166, 1208, 1208, 1307], "ζ = 1/2": [-115, -19, 30, 40, 47, 64, 140, 154, 160, 173, 200, 216, 235, 247, 268, 350, 366, 396, 414, 432, 443, 459, 568, 585, 624, 652, 660, 669, 1093, 1103, 1108, 1154, 1169, 1203, 1213, 1307]}, "(0, 0, ζ)": {"ζ = 0": [-140, -99, -99, 0, 0, 0, 41, 41, 86, 114, 171, 171, 182, 182, 257, 351, 351, 416, 416, 456, 456, 524, 592, 596, 626, 626, 662, 662, 1101, 1101, 1118, 1119, 1150, 1150, 1293, 1298], "ζ = 1/4*": [-140, -101, -101, 22, 22, 31, 42, 42, 79, 114, 170, 170, 180, 180, 257, 352, 352, 417, 417, 455, 455, 524, 592, 595, 626, 626, 662, 662, 1101, 1101, 1118, 1119, 1150, 1150, 1292, 1299], "ζ = 1/2": [-140, -102, -102, 29, 29, 45, 45, 57, 61, 114, 169, 169, 178, 178, 257, 353, 353, 418, 418, 454, 454, 525, 592, 595, 626, 626, 663, 663, 1101, 1101, 1118, 1118, 1150, 1150, 1291, 1300]}}, "density_of_states": {"bin_width_cm-1": 100, "percent_of_modes": [13, 13, 10, 6, 14, 6, 11, 0, 0, 0, 2, 13, 6, 2], "percent_imaginary": 5.0}, "mean_frequency_cm-1": null, "zero_point_energy_meV_per_atom": null, "vibrational_entropy_J_per_K_mol_atoms": null, "isochoric_heat_capacity_J_per_K_mol_atoms": null}, "ground_state": {"method": "r²SCAN", "program": "our DFT code", "energy_above_hull_meV_per_atom": 36, "magnetic_order": "none"}, "notes_on_the_results": {"notes": ["There are imaginary modes at 7 of the 8 wavevectors that were calculated. The lowest calculated mode is 140i cm⁻¹ at Γ. It has 100% of its kinetic energy on O, and moves the atoms mostly perpendicular to c. O moves furthest. So the crystal would distort at 0 K, unless zero-point motion prevents it. Heat can make such a structure stable, which harmonic phonons can't show.", "The optical frequencies at Γ are without the shift of the longitudinal modes, which takes none above the highest.", "The sums over the modes don't count as values, since they need every mode to be real. With every imaginary mode, which is 5.0% of all, taken as a real one of the same size, the sums over the zone give a mean frequency of 499 cm⁻¹, a zero-point energy of 92.8 meV per atom, and at 298 K an entropy of 21.4 and a heat capacity of 16.2 J/(K·mol of atoms). The lowest gap in the spectrum runs from 268 to 350 cm⁻¹.", "The remaining notes are on the crystal's structure and ground state.", "The crystal lies 36 meV per atom above another structure of this formula, one built by analogy with a form of RbAlS₂O₈, in space group P-3."]}, "run_times": {"this_property": ["Our DFT code, r²SCAN single point, 13 runs (12 atoms, 72 k-points): 10 to 17 s each on 4 vCPUs (AMD EPYC), summing to 3.0 min.", "Our DFT code, r²SCAN single point, 59 runs: from 7 s (24 atoms, 36 k-points) to 28 s (72 atoms, 12 k-points) on 16 vCPUs (AMD EPYC), summing to 14 min.", "Our DFT code, r²SCAN DFPT permittivity and Born charges with their ground state (12 atoms, 75 k-points, further k-points of its own for the field's response): 8 s on 16 vCPUs (AMD EPYC).", "phonopy, phonon spectrum and thermal properties from given force constants (12 atoms): 5 s on 4 vCPUs (AMD EPYC).", "phonopy, phonon density of states from given force constants (12 atoms): 3 s on 4 vCPUs (AMD EPYC).", "phonopy, phonon dispersion from given force constants (12 atoms): 1 s on 4 vCPUs (Intel Xeon).", "Together these used 4.1 vCPU-hours."]}}